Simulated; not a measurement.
{"formula": "Y2MgPd3", "space_group": "P-3m1", "property": "Bader charges", "method": {"name": "r²SCAN, with Bader's analysis of the density", "program": "our DFT code", "known_error": "In our tests on over 100 crystals, our DFT code's and VASP's mean charges of an element differed by 0.01 e in the median, and by about 0.3 e at most, in perchlorates, where our DFT code's match a calculation with all the electrons."}, "notes": ["Sites are numbered by element in the order of the structure's list, and are given only where an element's atoms differ by 0.05 e or more.", "A Bader charge is not an oxidation state: in a salt it's usually smaller, and in an alloy it also counts how the atoms share the space.", "Our own script averages the atoms' charges, and gives any maximum of the density on a bond between two like atoms of a non-metal or metalloid to those atoms.", "Electrons between the atoms, as in an electride, count as an atom's unless the density has a maximum there."], "structure": {"cell": {"a": 4.837, "c": 11.731}, "sites": [["Y", "1a", 0, 0, 0], ["Y", "1b", 0, 0, 0.5], ["Y", "2d", "1/3", "2/3", 0.1805], ["Mg", "2d", "1/3", "2/3", 0.6647], ["Pd", "2c", 0, 0, 0.2529], ["Pd", "2d", "1/3", "2/3", 0.4257], ["Pd", "2d", "1/3", "2/3", 0.9148]], "relaxed_in": "r²SCAN", "starting_structure": "a calculated one from the Alexandria database"}, "values": {"mean_charges_e": {"Y": 1.68, "Mg": 1.52, "Pd": -1.63}, "charges_of_unlike_sites_e": {"Y1": 1.65, "Y2": 1.71, "Y3": 1.67, "Pd1": -1.68, "Pd2": -1.62, "Pd3": -1.57}, "mean_basin_volumes_Å3": {"Y": 14.9, "Mg": 6.6, "Pd": 27.5}}, "ground_state": {"method": "r²SCAN", "program": "our DFT code", "energy_above_hull_meV_per_atom": 31, "magnetic_order": "none"}, "run_times": {"this_property": ["Our DFT code, r²SCAN single point with Bader charges (12 atoms, 450 k-points): 34 s on 4 vCPUs (AMD EPYC)."]}}